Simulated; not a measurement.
{"formula": "InVTe3", "space_group": "P2_1/m", "property": "refractive index and optical absorption", "method": {"name": "r²SCAN+rVV10 by independent particles, moved to HSE06's gap, without excitons, local fields, phonons or spin–orbit coupling", "program": "dft", "known_error": "We have no test on magnets, and in our tests on 54 other crystals with direct gaps over 1.2 eV, it missed the refractive index measured below the gap by 3% on average."}, "notes": ["In a magnet one shift for all transitions is crude, and those within an ion's own shell, which colour many such crystals, are missing. If p, d or f levels of Te form a band edge, spin–orbit coupling mixes them, which can brighten a weak or forbidden transition, though not one that parity forbids, and can shrink the spread between polarisations.", "Spin–orbit coupling, which is left out, may change the gap and this spectrum.", "HSE06 can open a false gap in a magnetic chalcogenide, pnictide or intermetallic compound of V, Cr, Fe, Co or Ni that is really a metal, or make a real gap far too wide: in one of our tests three times the measured one.", "The onsets share the error of HSE06's gap. In our tests on 44 magnetic insulators of 3d metals, HSE06 missed the measured gap, mostly an edge of absorption, by 0.7 eV on average, and was usually too wide.", "The remaining notes are on the crystal's structure and ground state.", "Without a U, the gap in r²SCAN+rVV10 of a compound with moments on an open d shell can be several times too narrow.", "r²SCAN+rVV10 can choose the wrong magnetic order, or give one to a crystal that really has none."], "caution": "Some of these results are doubtful; see the notes after them.", "structure": {"cell": {"a": 7.367, "b": 4.179, "c": 9.494, "beta": 94.15}, "sites": [["In", "2e", 0.1745, 0.25, 0.4026], ["V", "2e", 0.4158, 0.25, 0.871], ["Te", "2e", 0.0699, 0.25, 0.6886], ["Te", "2e", 0.5239, 0.25, 0.3199], ["Te", "2e", 0.7474, 0.25, 0.9879]], "relaxed_in": "r²SCAN+rVV10", "starting_structure": "a calculated one from the Alexandria database"}, "values": {"refractive_index_at_long_wavelengths": 3.78, "electronic_permittivity": 14.3, "refractive_index_at_589_nm": 3.78, "refractive_index_at_589_nm_by_polarisation": {"nearly perpendicular to the ab plane": 3.54, "along b": 3.65, "at 9° from a": 4.15}, "birefringence_at_long_wavelengths": 0.336, "birefringence_at_589_nm": 0.615, "abbe_number": null, "onset_of_direct_absorption_at_1_per_μm_eV": 0.92, "onset_above_band_gap_eV": 0.2, "onset_of_direct_absorption_at_10_per_μm_eV": 1.36, "direct_absorption_at_589_nm_per_μm": 25, "efficiency_of_an_ideal_solar_cell_0.5_μm_thick_by_direct_absorption_percent": 20.7}, "ground_state": {"method": "r²SCAN+rVV10", "program": "dft", "energy_above_hull_meV_per_atom": 55, "magnetic_order": "antiferromagnetic"}, "notes_on_the_results": {"notes": ["Every transition is moved up by 0.32 eV, which makes the least direct gap 0.81 eV, as in HSE06. The band gap in HSE06 is 0.72 eV, and without phonons nothing is absorbed between the two.", "The transition across r²SCAN+rVV10's least direct gap is weak: its Kane energy 2|p|²/m is 0.14 eV, as a mean over polarisations. The first transition at that point whose mean Kane energy is 1 eV or more lies 0.74 eV higher.", "Some polarisation reaches 1 per μm at 0.85 eV, and at 1.00 eV all of them do, a spread of 0.15 eV. The first polarisation lies at 16° from a and the last along b, 90° apart.", "Up to 8 eV, the mean ε₂, smoothed by 0.1 eV, has peaks of 12 at 1.7 eV and 15 at 3.1 eV.", "Light of 589 nm lies above the direct gap, so the index there is the real part of a complex one, which we haven't tested and which can change fast with the wavelength. The mean index rises by 0.2704 from 656 to 486 nm, for an Abbe number of 10.3, which doesn't count, since the crystal absorbs at or near those wavelengths.", "Sunlight (AM1.5G) offers 59.7 mA/cm² above the band gap of 0.72 eV, of which a film 500 nm thick on a mirror, with no reflection at its front, absorbs 51.5 by direct transitions. With only the radiative loss of a perfect absorber with that gap, a film's efficiency would be 20.7%."]}, "run_times": {"this_property": ["HSE06 single point with band energies, 2 runs (20 atoms, 18 k-points, bands at 8 k-points, spin-polarised): 75 s to 2.4 min each on 32 vCPUs.", "PBEsol+U single point, 6 runs (20 atoms, 4 k-points, spin-polarised): 7 to 18 s each on 4 vCPUs (Intel Xeon), summing to 90 s.", "PBEsol+U search for the lowest filling of the orbitals (20 atoms, 4 k-points, spin-polarised, light settings): 66 s on 4 vCPUs (Intel Xeon).", "r²SCAN+rVV10 single point with independent-particle optics (20 atoms, 160 k-points, 80-point k-mesh for the optics, 271 bands, k·p interpolation between the k-points, spin-polarised): 2.4 min on 16 vCPUs (AMD EPYC).", "r²SCAN+rVV10 single point with independent-particle optics (20 atoms, 160 k-points, 1 k-point for the optics, 46 empty bands, spin-polarised): 1.7 min on 16 vCPUs (AMD EPYC).", "Together these used 3.2 vCPU-hours."]}}